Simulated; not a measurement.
{"material": "amorphous Si₄₅H₃₉C₁₆ at 2.186 g/cm³", "nominal_atomic_percent": {"C": 16.0, "H": 39.0, "Si": 45.0}, "how_its_cells_were_made": "Learned potentials (NEPs) cooled 6 melts of about 138 atoms (starting temperature 3000 to 3300 K) at 6.7 to 7.1 K/ps, at the stated density. Of several coolings of each, the amorphous one of lowest energy was annealed by the learned potential PET-MAD. The amorphous ones were 6 from NEP89. VASP, in r²SCAN+rVV10 without spin, then relaxed each glass's atoms at 0 K. Springs hindered gas molecules from forming while it was hot. The density is an input. So fast a quench leaves far more dangling bonds than a real film has, and the composition may really crystallise or unmix.", "caution": "Some of these results are doubtful; see the notes after them.", "remarks": ["Some of these results are doubtful; see the notes after them."], "cell": "Number 4 of 6. One cell's values scatter about the glass's.", "atoms_in_the_cell": {"C": 22, "H": 54, "Si": 62}, "structure": {"method": "A learned potential's quench, last relaxed in r²SCAN+rVV10 by our DFT code.", "cubic_cell_side_angstrom": 11.61, "positions_angstrom": {"C": [[1.55, 6.67, 8.77], [4.49, 6.38, 10.24], [7.15, 6.39, 3.12], [7.72, 4.95, 0.08], [3.44, 10.97, 9.56], [7.14, 3.35, 6.56], [3.7, 4.74, 7.74], [7.79, 4.73, 6.46], [5.08, 4.11, 5.15], [5.57, 3.48, 6.45], [7.71, 9.12, 1.75], [6.6, 7.51, 7.51], [5.35, 11.05, 11.29], [4.66, 7.82, 10.75], [7.22, 7.3, 4.32], [5.16, 4.4, 7.61], [6.2, 1.15, 8.16], [5.86, 2.36, 0.26], [4.07, 7.06, 4.85], [5.62, 2.95, 10.5], [5.95, 6.63, 2.19], [4.31, 0.22, 10.47]], "H": [[3.24, 2.91, 10.23], [5.47, 10.07, 8.2], [9.9, 0.99, 1.35], [7.19, 5.35, 8.99], [6.25, 6.69, 1.15], [5.62, 5.05, 5.0], [3.64, 0.72, 11.19], [7.79, 5.12, 5.44], [4.31, 8.06, 4.5], [4.04, 4.41, 5.31], [6.59, 3.27, 10.09], [7.38, 7.55, 10.81], [8.21, 7.28, 4.79], [7.88, 8.06, 1.59], [5.87, 10.32, 10.67], [6.44, 3.05, 0.86], [3.14, 3.89, 8.15], [3.21, 11.47, 8.61], [9.12, 10.71, 0.16], [0.32, 10.74, 4.22], [4.02, 9.07, 6.5], [7.88, 4.9, 1.15], [5.01, 3.85, 10.57], [3.25, 4.92, 6.76], [6.99, 8.33, 4.06], [6.65, 4.92, 11.5], [5.39, 7.89, 11.55], [4.39, 6.35, 4.09], [5.79, 7.94, 6.92], [8.19, 4.07, 11.23], [6.49, 7.01, 5.08], [0.99, 0.48, 5.43], [10.84, 10.22, 10.56], [6.55, 7.93, 8.52], [5.2, 9.87, 3.12], [5.44, 3.88, 8.53], [7.55, 7.84, 7.06], [3.9, 7.42, 7.9], [4.6, 6.86, 5.77], [5.42, 7.55, 2.43], [8.08, 6.48, 2.56], [5.46, 5.98, 9.92], [5.23, 5.82, 2.25], [3.79, 2.01, 8.52], [5.0, 8.46, 9.94], [7.75, 9.59, 0.76], [4.15, 5.72, 11.04], [2.49, 10.74, 10.03], [4.86, 10.47, 0.48], [3.92, 10.03, 9.3], [7.14, 5.35, 3.45], [6.72, 9.26, 2.15], [4.9, 2.26, 0.79], [4.12, 4.32, 0.79]], "Si": [[9.6, 3.77, 2.97], [3.55, 0.5, 5.76], [4.92, 1.62, 9.41], [6.63, 5.65, 7.64], [1.14, 9.84, 7.61], [4.06, 1.15, 3.62], [9.45, 0.88, 5.49], [11.07, 8.64, 10.41], [9.48, 5.03, 7.22], [10.26, 7.33, 0.55], [4.98, 3.32, 3.43], [10.83, 2.18, 4.15], [1.84, 2.74, 10.64], [0.21, 5.78, 9.71], [7.35, 2.72, 3.07], [0.42, 0.41, 8.05], [10.5, 11.27, 1.68], [6.62, 0.65, 0.39], [10.79, 5.82, 3.73], [2.22, 6.86, 5.1], [8.58, 10.68, 8.85], [1.64, 2.78, 1.33], [0.37, 10.7, 0.04], [1.26, 8.93, 4.73], [3.38, 6.29, 8.71], [6.57, 10.98, 7.84], [2.94, 8.3, 11.32], [0.35, 0.32, 3.3], [10.6, 6.67, 5.94], [2.21, 6.57, 1.22], [1.53, 8.42, 9.45], [0.21, 5.64, 0.39], [0.09, 4.28, 6.92], [10.12, 1.95, 10.96], [2.89, 9.93, 6.07], [7.58, 0.45, 2.48], [5.39, 1.6, 6.54], [2.33, 0.63, 2.15], [8.44, 6.53, 11.0], [9.21, 10.22, 5.1], [7.61, 2.37, 8.09], [0.53, 0.92, 10.28], [8.59, 0.19, 10.88], [9.75, 0.84, 7.76], [0.96, 3.3, 5.11], [9.65, 6.47, 9.03], [1.34, 8.36, 2.52], [1.48, 5.13, 3.72], [10.63, 7.97, 2.69], [9.63, 2.96, 8.96], [3.21, 4.44, 2.01], [2.25, 10.02, 1.15], [7.43, 1.97, 5.24], [7.02, 10.95, 5.55], [5.75, 11.18, 3.61], [1.09, 6.34, 6.99], [10.97, 3.5, 1.06], [9.77, 8.75, 8.48], [10.87, 8.97, 6.34], [0.31, 3.59, 9.09], [9.1, 9.85, 2.81], [1.61, 1.49, 6.38]]}}, "density": {"method": "It's an input.", "g_per_cm3": 2.19}, "pressure": {"method": "The static pressure at that density, in r²SCAN+rVV10 by our DFT code.", "known_error": "It was within 1.5 GPa of VASP's in 19 films. It depends on the quench, and isn't a prediction of a deposited film's stress.", "gpa": 6.0}, "thermal_conductivity": {"method": "Calculated by the harmonic theory of Allen and Feldman, in r²SCAN+rVV10 without spin, by our plane-wave PAW DFT code. That relaxed the cell's atoms again at its volume, to 0.003 eV/Å, and found its force constants by perturbation theory, at 500 eV and the k-point (¼, ¼, ¼). They were interpolated to 4×4×4 wavevectors. The long-ranged forces of the Born charges are left out in this cell, where the filled and empty levels at that k-point, which may be a defect's, lie within 0.5 eV, and the levels there are smeared by 0.05 eV. A mode's diffusivity sums its couplings to the others by the heat flux, and we gave that sum's delta function a Gaussian's standard deviation of 1.2 meV, which is four spacings of the lower half of the modes. The modes have Bose–Einstein statistics, and the structure is frozen at every temperature. Anharmonicity, the long free paths of sound waves, any electrons' heat and a film's interfaces are left out.", "known_error": "It failed its check, and can read far too low. For 17 films of silicon nitride, silicon and carbon at room temperature, it gave a median 0.7 of the measured value, and 0.4 to 1.0 for eight in ten. It told them apart no better than one constant does. Hydrogenated silicon came out at a third of the measured value, and a bulk diamond-like carbon at under a tenth. Three carbon films read 0.8 to 1.5 at room temperature, and 0.4 to 0.9 at 100 K.", "at_300_k_w_per_m_k": 0.572, "along_x_y_and_z_at_300_k_w_per_m_k": [0.538, 0.585, 0.594], "by_temperature_w_per_m_k": {"100 K": 0.355, "150 K": 0.456, "200 K": 0.514, "250 K": 0.549, "300 K": 0.572, "400 K": 0.599, "500 K": 0.613, "600 K": 0.622}}, "notes_on_the_results": {"caution": ["Some or all of this glass's cells have partly unmixed, into domains about as wide as a cell. So the values can depend on the cell's size, and needn't be a uniform glass's."], "remarks": ["The cells together hold free molecules, which a real film might lose: 3 C2H6, 1 C3H8, 3 CH4."]}, "run_times": ["r²SCAN+rVV10 relaxation, perturbation theory and Allen–Feldman sums in our DFT code (138 atoms): 1,691 s on 16 vCPUs (AMD EPYC)."]}